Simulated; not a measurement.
{"formula": "CaPdGeO5", "space_group": "C2/c", "property": "lattice thermal conductivity", "of": {"temperature_K": 300}, "method": {"name": "harmonic phonons by finite displacements in r²SCAN", "program": "Our DFT code for the forces and phonopy 4.13 for the interpolation, with our own scripts for the force constants and sums", "known_error": "In our tests of r²SCAN, 11 of 136 crystals with a measured structure had an imaginary mode, and in 7 crystals whose lowest mode was at 20i to 73i cm⁻¹, VASP's lay within 9 cm⁻¹ of it."}, "notes": ["Wavevectors q are in the reciprocal axes of the conventional cell."], "caution": "The crystal's structure or ground state is in some doubt; see the notes after the results.", "structure": {"cell": {"a": 6.626, "b": 8.957, "c": 7.149, "beta": 114.72}, "sites": [["Ca", "4e", 0, 0.3366, 0.25], ["Pd", "4a", 0, 0, 0], ["Ge", "4e", 0, 0.6893, 0.25], ["O", "4e", 0, 0.0889, 0.25], ["O", "8f", 0.1143, 0.2048, 0.6117], ["O", "8f", 0.1849, 0.4368, 0.9321]], "relaxed_in": "r²SCAN", "starting_structure": "a calculated one from the Alexandria database"}, "values": {"conductivity_W_per_m_K": null}, "ground_state": {"method": "r²SCAN", "program": "our DFT code", "energy_above_hull_meV_per_atom": 36, "magnetic_order": "none"}, "notes_on_the_results": {"notes": ["No conductivity was calculated, since the Boltzmann equation needs every phonon to be real.", "There are imaginary modes at 1 of the 7 wavevectors that were calculated. The lowest calculated mode is 17i cm⁻¹ at q = (0, 1/4, 0). It has 29% of its kinetic energy on Ca, 26% on Pd, 25% on O and 21% on Ge, and moves the atoms mostly along c. Ca moves furthest. So the crystal would probably distort at 0 K, unless zero-point motion prevents it. Heat can make such a structure stable, which harmonic phonons can't show.", "The remaining notes are on the crystal's structure and ground state.", "In r²SCAN, a gap as narrow as this crystal's is often half the real one, or less."]}, "run_times": {"this_property": ["Our DFT code, r²SCAN single point, 138 runs: from 14 s (16 atoms, 336 k-points) to 4.6 min (128 atoms, 42 k-points) on 16 vCPUs (AMD EPYC), summing to 2.4 h.", "Our DFT code, r²SCAN DFPT permittivity and Born charges with their ground state (16 atoms, 245 k-points, further k-points of its own for the field's response): 2.1 min on 16 vCPUs (AMD EPYC).", "phonopy, phonon spectrum and thermal properties from given force constants (16 atoms): 15 s on 4 vCPUs (Intel Xeon).", "phonopy, phonon density of states from given force constants (16 atoms): 6 s on 4 vCPUs (Intel Xeon).", "Together these used 40 vCPU-hours."]}}